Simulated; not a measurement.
{"formula": "Sr2CaN", "space_group": "Immm", "property": "orbital make-up of the electronic states", "method": {"name": "r²SCAN+rVV10, with Löwdin's projections of the states", "program": "our DFT code", "known_error": "In our tests on 61 crystals, our DFT code and VASP agreed within 0.05 eV on a centre and 1 point on a share nine times in ten, but another choice of orbitals often changes a share by 10 to 60% of itself, and typically moves a centre by 0.1 eV, or by 0.3 for an early metal's d and 0.7 for a metal's p."}, "notes": ["Our DFT code projects the states on free atoms' orbitals, made orthogonal by Löwdin's method, and our own script averages over energy, so counts and shares are approximate.", "A shell's centre is the mean energy of the middle 80% of its filled states, over all its element's atoms, and its marks are the means around their 10% and 90% points. Its count includes its share of the bonds, so a formally empty shell has one too.", "What a shell has below the lowest energy that is counted, as in the 2s bands of N, O and F, is left out, so its count can be short.", "Energies are from the Fermi level, and states are counted down to −12 eV. A shell may have gaps between its marks, so its centre is a mean and needn't be a level. Weight in a distant band can pull a mark far out, and the centre too.", "Densities of states are of both spins, and are converged to about 5%, except beside narrow peaks and in dips. Those at the Fermi level are averaged over about 0.1 eV, so beside a steep edge they take in its tail.", "The rest of the states lies in shells that aren't named, such as most elements' outer s, or in no orbital, as between the atoms. Most metals' empty p shells aren't projected on, so their neighbours' counts and shares take in part of that weight.", "The empty d shells of Sr and Ca are projected on for the shares, and not for the counts.", "The d shells of Sr and Ca are wide enough to take in part of the neighbours' states, so their weight at the Fermi level can be too high."], "caution": "The crystal's structure or ground state is in some doubt; see the notes after the results.", "values": {"filled_shells": {"N 2p": {"electrons_per_atom": 4.9, "centre_eV": -2.04, "lower_mark_eV": -2.7, "upper_mark_eV": -1.2}}, "states_at_the_fermi_level_per_eV_per_atom": 0.53, "mean_states_per_eV_per_atom_in_ranges_from_the_fermi_level": {"−1.5 to 0 eV": 0.47, "−0.3 to 0 eV": 0.6, "0 to 0.3 eV": 0.51, "0 to 1.5 eV": 0.64}, "shares_at_the_fermi_level_percent": {"Sr 4d": 52, "Ca 3d": 16, "N 2p": 6, "the rest": 27}, "states_at_the_fermi_level_per_eV_per_atom_of_its_element": {"Sr 4d": 0.55, "Ca 3d": 0.34, "N 2p": 0.12}}, "structure": {"cell": {"a": 3.92, "b": 4.967, "c": 13.244}, "sites": [["Sr", "4i", 0, 0, 0.3682], ["Ca", "2a", 0, 0, 0], ["N", "2d", 0.5, 0, 0.5]], "relaxed_in": "r²SCAN+rVV10", "starting_structure": "a calculated one from the Alexandria database"}, "ground_state": {"method": "r²SCAN+rVV10", "program": "our DFT code", "energy_above_hull_meV_per_atom": 91, "magnetic_order": "ferromagnetic", "kind_of_order_is_decided_in_this_method": false}, "notes_on_the_results": {"notes": ["Within 1.5 eV of the Fermi level the density of states, per eV and atom and averaged over about 0.1 eV, is highest (0.96) at +1.05 eV. Within 1.5 eV of the Fermi level it is lowest (0.25) at −1.35 eV.", "The remaining notes are on the crystal's structure and ground state.", "The magnetic order is undecided, since no order with opposed spins was tried. DFT often gives a metal weak moments that the real one lacks, so this one's may not be real."]}, "run_times": {"this_property": ["Our DFT code, r²SCAN+rVV10 single point with density of states, 8 runs (4 atoms, 18×18×18 k-mesh for the density of states, spin-polarised): from 45 s (10×10×10 k-mesh) to 2.0 min (14×14×14 k-mesh) on 16 vCPUs, summing to 9.8 min.", "Of these, the runs added for the analysis of the shells (methods run: r²SCAN+rVV10) used 90 vCPU-minutes.", "Of these, the runs added for the analysis of the Fermi level (methods run: r²SCAN+rVV10) used 66 vCPU-minutes.", "A calculation may also rest on runs that weren't added for it."]}}